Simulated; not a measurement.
{"formula": "Sr2Ca2Mn3TiO12", "space_group": "Pm", "property": "band gap and magnetic moments under pressure", "method": {"name": "r²SCAN+U (U = 1.7 eV on Mn and 1.4 eV on Ti), from cells of slightly less and more volume with the shape and atoms relaxed, at 0 K", "program": "dft", "known_error": "In our tests of r²SCAN on nine mostly stiff crystals without moments, the gap's dE/d ln V was on average 1.0 eV from the measured one and its dE/dP 7 meV per GPa, though a soft crystal's error per GPa can be many times that, and those tests say nothing of a magnet's slopes."}, "notes": ["The remaining notes are on the crystal's structure and ground state.", "In our tests on oxides, the gap in r²SCAN with a U missed measured ones by 0.5 eV on average, and was about as often too wide as too narrow.", "r²SCAN+U can choose the wrong magnetic order, or give one to a crystal that really has none."], "values": {"gap_slope_with_pressure_meV_per_GPa": 26.3, "gap_slope_with_log_volume_eV": -4.93, "least_direct_gap_slope_with_log_volume_eV": -4.92, "log_moment_slope_with_log_volume": 0.53, "hydrostatic_bulk_modulus_GPa": 187}, "structure": {"cell": {"a": 7.58, "b": 7.583, "c": 7.582, "beta": 90.05}, "sites": [["Sr", "1a", 0.0003, 0, 0.0001], ["Sr", "1a", 0.5037, 0, 0.5072], ["Sr", "1b", -0.0123, 0.5, -0.0005], ["Sr", "1b", 0.4829, 0.5, 0.0015], ["Ca", "1a", 0.0154, 0, 0.5047], ["Ca", "1a", 0.4929, 0, 1.0009], ["Ca", "1b", -0.0017, 0.5, 0.5073], ["Ca", "1b", 0.4864, 0.5, 0.5083], ["Mn", "2c", 0.2457, 0.2508, 0.2558], ["Mn", "2c", 0.2452, 0.2504, 0.7515], ["Mn", "2c", 0.7457, 0.2494, 0.7514], ["Ti", "2c", 0.746, 0.2494, 0.2569], ["O", "1a", 0.2659, 0, 0.2779], ["O", "1a", 0.2555, 0, 0.7286], ["O", "1a", 0.7152, 0, 0.2214], ["O", "1a", 0.7221, 0, 0.7913], ["O", "1b", 0.2204, 0.5, 0.2335], ["O", "1b", 0.2307, 0.5, 0.7716], ["O", "1b", 0.7686, 0.5, 0.289], ["O", "1b", 0.7609, 0.5, 0.7104], ["O", "2c", 0.0003, 0.2287, 0.2379], ["O", "2c", 0.2177, 0.2741, 0.5041], ["O", "2c", 0.2743, 0.2245, 0.0026], ["O", "2c", 0.4911, 0.2768, 0.2803], ["O", "2c", 0.495, 0.2689, 0.7249], ["O", "2c", 0.7289, 0.279, -0.0016], ["O", "2c", 0.7723, 0.2107, 0.5083], ["O", "2c", 0.9967, 0.2373, 0.7716]], "relaxed_in": "r²SCAN+U (U = 1.7 eV on Mn and 1.4 eV on Ti)", "starting_structure": "a calculated one from the Materials Project"}, "ground_state": {"method": "r²SCAN+U", "program": "dft", "energy_above_hull_meV_per_atom": 34, "band_gap_eV": 1.07, "magnetic_order": "antiferromagnetic"}, "notes_on_the_results": {"notes": ["With 2% less and more volume (steps of 0.02 in ln V), and the shape and atoms relaxed, in the same magnetic order, the pressure changes by +3.92 and −3.58 GPa, which is a bulk modulus of 187 GPa. Each 1% of volume changes a by 0.32%, b by 0.35% and c by 0.33%, and the angles too.", "The r²SCAN+U gap changes by +99 meV when squeezed and by −98 meV when stretched, so dE/d ln V is −4.93 eV and dE/dP is 26.3 meV per GPa.", "The gap stays direct, so the least direct gap has nearly the same slope.", "The integral of the spin density's size, which is 0.48 μB per atom, changes by −1.01% when squeezed and by +1.11% when stretched, so d ln m/d ln V is 0.53."]}, "run_times": {"this_property": ["r²SCAN+U relaxation in a fixed cell, 9 runs (80 atoms, 48 k-points, spin-polarised): from 4.3 min (4 steps) to 8.8 min (6 steps) on 16 vCPUs (Intel Xeon), summing to 60 min.", "r²SCAN+U single point with band energies, 3 runs (80 atoms, 48 k-points, bands at 25 k-points, spin-polarised): 2.8 to 4.0 min each on 16 vCPUs (Intel Xeon), summing to 11 min.", "Together these used 19 vCPU-hours."]}}